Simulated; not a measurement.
{"formula": "Ba8PdAgAu2", "space_group": "P2/m", "property": "Bader charges", "method": {"name": "r²SCAN, with Bader's analysis of the density", "program": "our DFT code", "known_error": "In our tests on over 100 crystals, our DFT code's and VASP's mean charges of an element differed by 0.01 e in the median, and by about 0.3 e at most, in perchlorates, where our DFT code's match a calculation with all the electrons."}, "notes": ["Sites are numbered by element in the order of the structure's list, and are given only where an element's atoms differ by 0.05 e or more.", "A Bader charge is not an oxidation state: in a salt it's usually smaller, and in an alloy it also counts how the atoms share the space.", "Our own script averages the atoms' charges, and gives any maximum of the density on a bond between two like atoms of a non-metal or metalloid to those atoms.", "Electrons between the atoms, as in an electride, count as an atom's unless the density has a maximum there.", "The values leave out spin–orbit coupling."], "values": {"mean_charges_e": {"Ba": 0.91, "Pd": -1.87, "Ag": -1.66, "Au": -1.86}, "charges_of_unlike_sites_e": {"Ba1": 0.88, "Ba2": 0.94, "Ba3": 0.9}, "mean_basin_volumes_Å3": {"Ba": 45.4, "Pd": 50.2, "Ag": 57.5, "Au": 57.1}}, "structure": {"cell": {"a": 7.694, "b": 9.67, "c": 7.869, "beta": 90.09}, "sites": [["Ba", "2m", 0.2725, 0, 0.6874], ["Ba", "2n", 0.2829, 0.5, 0.6749], ["Ba", "4o", 0.2194, 0.2383, 0.1802], ["Pd", "1a", 0, 0, 0], ["Ag", "1b", 0, 0.5, 0], ["Au", "2l", 0.5, 0.2465, 0.5]], "relaxed_in": "r²SCAN", "starting_structure": "a calculated one from the Alexandria database"}, "ground_state": {"method": "r²SCAN", "program": "our DFT code", "energy_above_hull_meV_per_atom": 14, "magnetic_order": "none"}, "run_times": {"this_property": ["Our DFT code, r²SCAN single point with Bader charges (12 atoms, 150 k-points): 28 s on 16 vCPUs (AMD EPYC)."]}}